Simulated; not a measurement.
{"formula": "C18H9Cl2N3O3", "space_group": "P-1", "property": "spin–orbit splittings at the band edges", "method": {"name": "r²SCAN with spin–orbit coupling", "program": "dft", "known_error": "In our tests on 11 semiconductors with no atom heavier than tellurium, r²SCAN's split-off energies were typically 5% under the measured ones (in Carrier and Wei, arXiv:cond-mat/0403409), while its gaps are usually too narrow, and its spin splittings have had only one test against measurement (Sakano et al., arXiv:1205.3005)."}, "notes": ["The bands, and so the gap, were made self-consistent with spin–orbit coupling, with no atom moved.", "The crystal has an inversion, which with time reversal keeps every level twofold, so no band's spins are split.", "Coordinates of k are in the reciprocal axes of the conventional cell.", "The remaining notes are on the crystal's structure and ground state.", "In a crystal of molecules, the gap in r²SCAN+rVV10 was typically 35 to 45% narrower than by G₀W₀ in our tests."], "structure": {"cell": {"a": 7.239, "b": 8.989, "c": 12.629, "alpha": 72.92, "beta": 87.84, "gamma": 82.33}, "sites": [["C", "2i", 0.0423, 0.2325, 0.0648], ["C", "2i", 0.0515, 0.385, 0.8715], ["C", "2i", 0.0529, 0.6453, 0.6291], ["C", "2i", 0.1096, 0.6661, 0.152], ["C", "2i", 0.119, 0.8213, 0.9583], ["C", "2i", 0.1249, 0.3362, 0.9787], ["C", "2i", 0.1371, 0.7744, 0.5455], ["C", "2i", 0.1414, 0.7758, 0.4349], ["C", "2i", 0.1789, 0.49, 0.7978], ["C", "2i", 0.1926, 0.7703, 0.0648], ["C", "2i", 0.2035, 0.8939, 0.5762], ["C", "2i", 0.2146, 0.8949, 0.3549], ["C", "2i", 0.2628, 0.4261, 0.6993], ["C", "2i", 0.2755, 0.0144, 0.4967], ["C", "2i", 0.2752, 0.2555, 0.7239], ["C", "2i", 0.2812, 0.0132, 0.387], ["C", "2i", 0.3258, 0.501, 0.8814], ["C", "2i", 0.4453, 0.478, 0.6597], ["H", "2i", 0.0985, 0.3456, 0.3799], ["H", "2i", 0.0997, 0.1951, 0.1476], ["H", "2i", 0.0891, 0.6824, 0.4115], ["H", "2i", 0.1707, 0.6269, 0.2342], ["H", "2i", 0.1882, 0.9021, 0.893], ["H", "2i", 0.2004, 0.8939, 0.6619], ["H", "2i", 0.2209, 0.8965, 0.2688], ["H", "2i", 0.3279, 0.1079, 0.5198], ["H", "2i", 0.3632, 0.3964, 0.0499], ["O", "2i", 0.0995, 0.6412, 0.7383], ["O", "2i", 0.1229, 0.4925, 0.6183], ["O", "2i", 0.4539, 0.58, 0.8575], ["N", "2i", 0.2774, 0.122, 0.7418], ["N", "2i", 0.2832, 0.4084, 0.982], ["N", "2i", 0.4138, 0.4842, 0.3761], ["Cl", "2i", 0.3751, 0.1627, 0.289], ["Cl", "2i", 0.3922, 0.8425, 0.0902]], "relaxed_in": "r²SCAN+rVV10", "starting_structure": "a measured one from the Crystallography Open Database"}, "values": {"r²SCAN_gap_without_the_coupling_eV": 3.11, "r²SCAN_gap_with_the_coupling_eV": 3.11, "valence_top_at": "near k = (0.5, 0, −0.46)", "conduction_bottom_at": "near k = (−0.04, 0.25, 0.46)", "valence_spin_splitting_meV": 0, "valence_spin_splitting_coefficient_α_eV_Å": 0, "conduction_spin_splitting_meV": 0, "conduction_spin_splitting_coefficient_α_eV_Å": 0}, "ground_state": {"method": "r²SCAN+rVV10", "program": "dft", "energy_above_hull_meV_per_atom": 383, "magnetic_order": "none"}, "notes_on_the_results": {"notes": ["Without the coupling, the valence edge at the zone-boundary point k = (0.5, 0, −0.5) has three levels within 182 meV. With it, the second pair of levels there lies 124 meV lower than the first, and the third 182 meV lower. The closest fit to one threefold level has a split-off energy of 2.7 meV. That doesn't count as a value, since unrelated levels can fit so small an energy by chance.", "Without the coupling, the conduction edge isn't a threefold level that lies clear of the other bands, so it gets no split-off energy."]}, "run_times": {"this_property": ["r²SCAN single point, 2 runs (70 atoms): 11 s (18 k-points) and 39 s (60 k-points) on 16 vCPUs (Intel Xeon).", "r²SCAN single point with band energies, 2 runs (70 atoms, 18 k-points): 41 s (bands at 29 k-points) and 90 s (bands at 70 k-points) on 16 vCPUs (Intel Xeon).", "r²SCAN+SOC single point with band energies (70 atoms, 18 k-points, with a search for the band edges over many further k-points): 36 s on 16 vCPUs (Intel Xeon).", "Together these used 58 vCPU-minutes."]}}